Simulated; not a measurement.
{"formula": "CsRb2TaPo4", "space_group": "I-42m", "property": "relaxed structure and formation energy", "method": {"name": "r²SCAN+rVV10", "program": "our DFT code", "known_error": "On compounds with a large volume per atom in our tests, it missed measured formation enthalpies by 0.06 eV per atom and volumes by 1.7% on average."}, "notes": ["One compound that might be among its lowest competing phases, Ta₂₁Po₁₃ (structure by analogy, space group P6mm, with 136 atoms in its primitive cell), went uncalculated, so the energy above the hull may be too low.", "A learned potential took the relaxation's first steps, and DFT finished it. No distortion of lower symmetry was looked for, except any that an order of spins or orbitals brings, so the crystal may be unstable against one.", "The values with spin–orbit coupling rest on a further run, with no atom moved. All the others leave it out. In our tests on six compounds, our DFT code and VASP differed by 0.01 eV per atom on average in the coupling's effect on the formation energy.", "The hull is built from a list of measured and predicted phases of these elements, in the same method. Most of those were relaxed by a learned potential and then loosely by DFT, which in a few left the potential's cell as it was.", "In our tests the cohesive energies of 22 transition metals missed by 0.4 eV per atom on average, and a compound carries its elements' errors in proportion.", "Without spin–orbit coupling, which lowers free atoms of Tl, Pb, Bi and Po, the cohesive energy is too high.", "The density takes Po's mass number as 209.", "Our list of phases has no other structure of this formula, so none was compared.", "Nearly all the compounds of Po from which the hull is built are copies of like elements' compounds, so a missing competing phase is likelier than usual.", "Polonium has no stable isotope, so this crystal is radioactive.", "Without spin–orbit coupling, the gap in r²SCAN+rVV10 of a compound of Pb, Bi or Po can be far wider than the real one, as it is in PbTe and Bi₂Te₃.", "With spin–orbit coupling a gap in r²SCAN+rVV10 is usually too narrow, so it needn't be nearer the real one than the gap without."], "caution": "Some of these results are doubtful; see the notes after them.", "values": {"formation_energy_eV_per_atom": -0.702, "energy_above_hull_meV_per_atom": 24, "cohesive_energy_eV_per_atom": 3.27, "band_gap_eV": 1.31, "gap_is_direct": true, "least_direct_gap_eV": 1.31, "density_g_per_cm3": 6.02, "volume_Å3_per_atom": 45.54, "magnetic_order": "none", "formation_energy_with_spin_orbit_eV_per_atom": -0.634, "band_gap_with_spin_orbit_eV": 0.89, "least_direct_gap_with_spin_orbit_eV": 0.89, "dimensions_of_bonding": 3, "is_polar": false, "nearest_neighbours_Å": {"Ta–Po": 2.71, "Rb–Po": 3.63, "Cs–Po": 3.77}, "neighbours": {"Cs": "8 Po (4 at 3.77 and 4 at 4.36 Å) and 4 Rb at 4.44 Å", "Rb": "8 Po (4 at 3.63 and 4 at 4.48 Å), 2 Cs at 4.44 Å, 2 Ta at 4.44 Å and 2 Rb at 4.63 Å", "Ta": "4 Po at 2.71 Å [tetrahedron]", "Po": "1 Ta at 2.71 Å, 4 Rb (2 at 3.63 and 2 at 4.48 Å), 2 Cs at 3.77 and 4.36 Å and 3 Po (1 at 4.42 and 2 at 4.43 Å)"}, "lowest_mixture_of_other_formulas": [{"formula": "Rb2Po3", "space_group": "Pnma", "share_of_atoms": 0.625, "formation_energy_eV_per_atom": -0.775, "structure_is_by_analogy": true}, {"formula": "CsPo", "space_group": "Pbam", "share_of_atoms": 0.25, "formation_energy_eV_per_atom": -0.966, "structure_is_by_analogy": true}, {"formula": "Ta", "space_group": "P-42_1m", "share_of_atoms": 0.125, "formation_energy_eV_per_atom": -0.005, "lies_below_the_elements_reference": true, "structure_is_from": "the Materials Project"}], "energy_above_that_mixture_meV_per_atom": 24}, "structure": {"cell": {"a": 8.872, "c": 9.256}, "sites": [["Cs", "2a", 0, 0, 0], ["Rb", "4c", 0, 0.5, 0], ["Ta", "2b", 0, 0, 0.5], ["Po", "8i", 0.1762, 0.1762, 0.3304]], "relaxed_in": "r²SCAN+rVV10", "before_relaxation": {"source": "a guess, made by putting other elements into another crystal's structure, with its cell estimated from like compounds, by learned potentials and a fit to DFT's volumes", "space_group": "I-42m", "cell": {"a": 8.939, "c": 9.301}, "sites": [["Cs", "2a", 0, 0, 0], ["Rb", "4c", 0, 0.5, 0], ["Ta", "2b", 0, 0, 0.5], ["Po", "8i", 0.1755, 0.1755, 0.3322]]}}, "notes_on_the_results": {"notes": ["The formation energy is relative to bcc Cs, bcc Rb, bcc Ta and simple cubic Po.", "The relaxed crystal is itself among the listed phases, one built by analogy with a form of CsRb₂TaTe₄.", "No moments survive from a start with parallel spins.", "The band gap is direct, at the zone-boundary point k = (0, 0, 1). Here k is in the reciprocal axes of the conventional cell."]}, "run_times": {"relaxation_and_ground_state": ["The learned potential PET-MAD, first guess at the structure, which DFT may not use (8 atoms): 10 s on 4 vCPUs (AMD EPYC).", "Our DFT code, r²SCAN+rVV10 single point, 2 runs (8 atoms, 3×3×3 k-mesh): 12 s and 36 s (spin-polarised) on 4 vCPUs (AMD EPYC).", "Our DFT code, r²SCAN+rVV10 relaxation (8 atoms, 3×3×3 k-mesh, 10 steps): 1.7 min on 4 vCPUs (AMD EPYC).", "Our DFT code, r²SCAN+rVV10 relaxation (8 atoms, 5×5×5 k-mesh, 2 steps): 25 s on 16 vCPUs (Intel Xeon).", "Our DFT code, r²SCAN+rVV10 single point with band energies, 2 runs (8 atoms, 3×3×3 k-mesh): 14 s (bands at 3 k-points) and 33 s (bands at 38 k-points) on 4 vCPUs (AMD EPYC).", "Our DFT code, r²SCAN+rVV10+SOC single point with band energies, 2 runs (8 atoms, 3×3×3 k-mesh): 51 s (bands at 8 k-points) and 2.5 min (with a search for the band edges over many further k-points) on 16 vCPUs (Intel Xeon).", "Together these used 74 vCPU-minutes."]}}